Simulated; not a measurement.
{"formula": "Ca3Co2Si4O14", "space_group": "C2/c", "property": "relaxed structure and formation energy", "method": {"name": "r²SCAN+U (U = 2.3 eV on Co)", "program": "dft", "known_error": "On oxides and halides with a U in our tests, it missed measured formation enthalpies by 0.03 eV per atom and volumes by 1% on average. Its competing phases and elements may have used any of our builds. Put on one zero, their energies agreed within 0.13 meV per atom in nine of ten, but about one magnetic run in fifty ended in another state."}, "notes": ["A learned potential took the relaxation's first steps, and DFT finished it. No distortion of lower symmetry was looked for, except any that an order of spins or orbitals brings, so the crystal may be unstable against one.", "The hull is built from a list of measured and predicted phases of these elements, in the same method. Most of those were relaxed by a learned potential and then loosely by DFT, which in a few left the potential's cell as it was.", "The energies of the metals with a U, and of O₂, F₂ and Cl₂, each have a shift that is fitted to measured formation enthalpies.", "A label such as Ca1 counts that element's sites, in the structure's order.", "The formation energy is relative to fcc Ca, Co's fitted energy, diamond Si and O₂'s fitted energy.", "In our tests on oxides, the gap in r²SCAN with a U missed measured ones by 0.5 eV on average, and was about as often too wide as too narrow.", "r²SCAN+U can choose the wrong magnetic order, or give one to a crystal that really has none."], "caution": "Some of these results are doubtful; see the notes after them.", "structure": {"cell": {"a": 16.82, "b": 7.617, "c": 9.99, "beta": 122.81}, "sites": [["Ca", "4e", 0, 0.3447, 0.25], ["Ca", "8f", 0.1973, 0.031, 0.4598], ["Co", "4a", 0, 0, 0], ["Co", "4e", 0, 0.7899, 0.25], ["Si", "8f", 0.1259, 0.3348, 0.6462], ["Si", "8f", 0.1761, 0.292, 0.1561], ["O", "8f", 0.0518, 0.3988, 0.6903], ["O", "8f", 0.0644, 0.0367, 0.7175], ["O", "8f", 0.086, 0.2032, 0.4968], ["O", "8f", 0.1029, 0.164, 0.0155], ["O", "8f", 0.1654, 0.4962, 0.0926], ["O", "8f", 0.1805, 0.2903, 0.32], ["O", "8f", 0.2203, 0.2651, 0.8157]], "relaxed_in": "r²SCAN+U (U = 2.3 eV on Co)", "before_relaxation": {"source": "a calculated one from the Materials Project", "space_group": "C2/c", "cell": {"a": 17.037, "b": 7.709, "c": 10.106, "beta": 122.92}, "sites": [["Ca", "4e", 0, 0.347, 0.25], ["Ca", "8f", 0.1957, 0.0332, 0.459], ["Co", "4a", 0, 0, 0], ["Co", "4e", 0, 0.7862, 0.25], ["Si", "8f", 0.126, 0.3383, 0.6459], ["Si", "8f", 0.1766, 0.2884, 0.1574], ["O", "8f", 0.0516, 0.4002, 0.6905], ["O", "8f", 0.0639, 0.0399, 0.7166], ["O", "8f", 0.0859, 0.208, 0.4956], ["O", "8f", 0.1033, 0.1598, 0.0171], ["O", "8f", 0.1651, 0.4918, 0.0927], ["O", "8f", 0.1817, 0.2881, 0.3215], ["O", "8f", 0.2205, 0.2701, 0.816]]}}, "values": {"formation_energy_eV_per_atom": -2.826, "energy_above_hull_meV_per_atom": 41, "band_gap_eV": 1.44, "gap_is_direct": false, "least_direct_gap_eV": 1.59, "density_g_per_cm3": 3.55, "volume_Å3_per_atom": 11.69, "magnetic_order": "ferromagnetic", "kind_of_order_is_decided_in_this_method": false, "net_moment_μB_per_formula_unit": 6.0, "dimensions_of_bonding": 3, "is_polar": false, "nearest_neighbours_Å": {"Si–O": 1.6, "Co–O": 1.85, "Ca–O": 2.29}, "neighbours": {"Ca1": "6 O (4 at 2.34 and 2 at 2.75 Å) [4 more O at 3.18 to 3.26 Å]", "Ca2": "8 O at 2.29 to 2.81 Å", "Co1": "6 O (2 at 1.85, 2 at 2.07 and 2 at 2.13 Å, the nearest two 180° apart) [CoO₆ octahedron, uneven bonds, angles 84 to 96°]", "Co2": "6 O (2 at 1.85, 2 at 1.94 and 2 at 2.28 Å) [CoO₆ octahedron, uneven bonds, angles 80 to 107°]", "Si1 and Si2": "4 O at 1.60 to 1.67 Å [SiO₄ tetrahedron, angles 101 to 119°]", "O1": "1 Si at 1.61 Å, 1 Co at 1.94 Å (Si–O–Co 114°) and 1 Ca at 2.34 Å", "O2": "2 Co at 1.85 Å (107° apart) and 1 Ca at 2.29 Å", "O3": "1 Si at 1.61 Å, 1 Co at 2.13 Å and 2 Ca at 2.34 and 2.47 Å", "O4": "1 Si at 1.60 Å, 2 Co at 2.07 and 2.28 Å and 1 Ca at 2.45 Å", "O5": "2 Si at 1.65 and 1.66 Å (126° apart) and 1 Ca at 2.64 Å", "O6": "1 Si at 1.60 Å and 3 Ca (1 at 2.35, 1 at 2.45 and 1 at 2.75 Å)", "O7": "2 Si at 1.66 and 1.67 Å (126° apart) and 2 Ca at 2.77 and 2.81 Å"}, "shortest_distances_of_other_pairs_Å": {"Si–Si": 2.95, "Co–Co": 2.97, "Co–Si": 2.97, "Ca–Si": 3.28, "Ca–Co": 3.35, "Ca–Ca": 3.66}, "lowest_mixture_of_other_formulas": [{"formula": "CaSiO3", "space_group": "P-1", "share_of_atoms": 0.652, "formation_energy_eV_per_atom": -3.365, "structure_is_from": "the Materials Project"}, {"formula": "Co3O4", "space_group": "Fd-3m", "share_of_atoms": 0.203, "formation_energy_eV_per_atom": -1.309, "structure_is_from": "the Materials Project"}, {"formula": "SiO2", "space_group": "P3_221", "share_of_atoms": 0.13, "formation_energy_eV_per_atom": -3.12, "structure_is_from": "the Materials Project"}, {"formula": "O2", "share_of_atoms": 0.015}], "energy_above_that_mixture_meV_per_atom": 41}, "notes_on_the_results": {"notes": ["Another state ties with parallel spins, which are shown by convention.", "Through its 6 O, Ca1 shares edges with 2 Ca and 1 Co, and corners with 2 Ca (Ca–O–Ca 115°), 2 Co and 6 Si. Through its 8 O, Ca2 shares edges with 3 Ca, 2 Co and 2 Si, and corners with 1 Ca, 1 Co and 6 Si. Through its 6 O, Co1 shares edges with 2 Ca and 2 Co, and corners with 4 Ca and 4 Si. Through its 6 O, Co2 shares edges with 3 Ca and 2 Co, and corners with 4 Si. Through its 4 O, Si1 shares corners with 6 Ca, 2 Co and 2 Si (Si–O–Si 126°). Through its 4 O, Si2 shares edges with 2 Ca, and corners with 3 Ca, 2 Co and 2 Si (Si–O–Si 126°).", "No other structure of this formula was found to lie lower.", "The magnetic order is undecided, since the lowest states are too close to rank with confidence.", "Occupations of the d shells' natural orbitals, out of 1 for each spin, with U = 2.3 eV on Co: Co1, majority 1.00 × 3, 0.99 × 2 and minority 1.00, 0.39, 0.23, 0.16, 0.10; Co2, majority 1.00 × 3, 0.99, 0.57 and minority 0.99 × 2, 0.33, 0.13, 0.10.", "The electrons with a U may settle in several states, and this is the lowest that a search found in this cell.", "The band gap runs from the top of the valence bands at a point near k = (0, 0.58, 0) in the majority spin to the bottom of the conduction bands at Γ in the other. The least direct gap within one spin lies at a point near k = (0, 0.58, 0). Here k is in the reciprocal axes of the conventional cell."]}, "run_times": {"relaxation_and_ground_state": ["The learned potential PET-OMat, first guess at the structure, which DFT may not use (46 atoms): 23 s on 4 vCPUs (AMD EPYC).", "r²SCAN+U single point, 7 runs (46 atoms, spin-polarised): from 36 s (24 k-points) to 3.0 min (72 k-points) on 4 vCPUs, summing to 9.8 min.", "r²SCAN+U single point, 17 runs: from 7 s (46 atoms, 24 k-points, light settings) to 90 s (92 atoms, 40 k-points, spin-polarised) on 16 vCPUs (AMD EPYC), summing to 11 min.", "r²SCAN+U search for the lowest filling of the orbitals, 3 runs (46 atoms, 9 k-points, spin-polarised, light settings): 1.7 to 41 min each on 4 vCPUs (Intel Xeon), summing to 65 min.", "r²SCAN+U relaxation, 2 runs (46 atoms, spin-polarised, 7 steps): 45 s (24 k-points) and 87 s (36 k-points) on 16 vCPUs.", "r²SCAN+U relaxation, 2 runs (46 atoms, 24 k-points): 55 s (8 steps) and 2.1 min (spin-polarised, 5 steps) on 4 vCPUs (Intel Xeon 6975P-C).", "r²SCAN+U single point with band energies, 2 runs (46 atoms, 72 k-points, spin-polarised): 45 s (bands at 35 k-points) and 54 s (bands at 72 k-points) on 16 vCPUs (AMD EPYC).", "Together these used 9.1 vCPU-hours."]}}